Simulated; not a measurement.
{"formula": "CaVSi4O11", "space_group": "Pna2_1", "property": "infrared spectrum", "method": {"name": "r²SCAN+U (U = 1 eV on V), from the harmonic vibrations at Γ and the Born charges, with those charges from Berry phases, and with the electronic permittivity in HSE06", "program": "dft", "known_error": "In our tests of r²SCAN on 200 measured infrared and Raman lines of 41 crystals, half of the frequencies were within 1.6% and nine in ten within 7%, soft ones worst, but no intensity was compared with a measurement; none of those tests was on a magnet."}, "notes": ["In our tests HSE06's electronic permittivity was 5% below the measured one in MnO, and 7 to 25% below PBEsol+U's in four oxides.", "By symmetry, the optical modes are 51A2, seen in Raman spectra alone; and 50A1 + 50B1 + 50B2, seen in both Raman and infrared spectra.", "Only a few kinds of bond are examined in naming a mode's motion, so it may also stretch others.", "The lines are at their harmonic, transverse frequencies. Stability away from Γ wasn't calculated. Intensities are areas, averaged over directions and for a mole of the formula as it's written. A relative one has the largest as 100, and is null where symmetry forbids the line. Brackets give the direction of the field that is absorbed. Only the main shares of the kinetic energy are given.", "The remaining notes are on the crystal's structure and ground state.", "r²SCAN+U can choose the wrong magnetic order, or give one to a crystal that really has none.", "A U can give moments to a compound with one d electron that really has none, as it does the metal SrVO₃, and VO₂, whose ions really pair."], "caution": "The crystal's structure or ground state is in some doubt; see the notes after the results.", "values": {"infrared_active_lines": 150, "strongest_line_cm-1": 1025, "its_intensity_km_per_mol": 1484, "total_intensity_km_per_mol": 11784, "highest_polar_longitudinal_frequency_cm-1": 1163, "lines": [{"frequency_cm-1": 43, "symmetry": "A1 (∥ c)", "relative_intensity": 0, "raman_active": true, "kinetic_energy": "O 60%, Si 21%"}, {"frequency_cm-1": 47, "symmetry": "B1 (∥ a)", "relative_intensity": 0, "raman_active": true, "kinetic_energy": "O 87%"}, {"frequency_cm-1": 54, "symmetry": "B1 (∥ a)", "relative_intensity": 0, "raman_active": true, "kinetic_energy": "O 63%, Si 34%"}, {"frequency_cm-1": 62, "symmetry": "A1 (∥ c)", "relative_intensity": 0, "raman_active": true, "kinetic_energy": "O 85%"}, {"frequency_cm-1": 72, "symmetry": "A1 (∥ c)", "relative_intensity": 0, "raman_active": true, "kinetic_energy": "O 74%, Si 22%"}, {"frequency_cm-1": 75, "symmetry": "A2", "relative_intensity": null, "raman_active": true, "kinetic_energy": "O 42%, Ca 25%, V 21%"}, {"frequency_cm-1": 90, "symmetry": "B1 (∥ a)", "relative_intensity": 0, "raman_active": true, "kinetic_energy": "O 57%, V 22%, Si 16%"}, {"frequency_cm-1": 92, "symmetry": "A2", "relative_intensity": null, "raman_active": true, "kinetic_energy": "O 53%, V 26%, Si 16%"}, {"frequency_cm-1": 98, "symmetry": "B2 (∥ b)", "relative_intensity": 0, "raman_active": true, "kinetic_energy": "O 43%, V 40%"}, {"frequency_cm-1": 99, "symmetry": "B1 (∥ a)", "relative_intensity": 0, "raman_active": true, "kinetic_energy": "O 61%, Si 27%"}, {"frequency_cm-1": 107, "symmetry": "B2 (∥ b)", "relative_intensity": 0, "raman_active": true, "kinetic_energy": "O 67%, Si 17%"}, {"frequency_cm-1": 113, "symmetry": "A2", "relative_intensity": null, "raman_active": true, "kinetic_energy": "O 67%, Si 16%"}, {"frequency_cm-1": 115, "symmetry": "A2", "relative_intensity": null, "raman_active": true, "kinetic_energy": "O 62%"}, {"frequency_cm-1": 117, "symmetry": "B1 (∥ a)", "relative_intensity": 0, "raman_active": true, "kinetic_energy": "O 67%, V 20%"}, {"frequency_cm-1": 120, "symmetry": "A1 (∥ c)", "relative_intensity": 0, "raman_active": true, "kinetic_energy": "O 65%, V 25%"}, {"frequency_cm-1": 124, "symmetry": "B2 (∥ b)", "relative_intensity": 0, "raman_active": true, "kinetic_energy": "O 64%, V 28%"}, {"frequency_cm-1": 131, "symmetry": "A1 (∥ c)", "relative_intensity": 0, "raman_active": true, "kinetic_energy": "O 67%"}, {"frequency_cm-1": 133, "symmetry": "A1 (∥ c)", "relative_intensity": 0, "raman_active": true, "kinetic_energy": "O 64%, Si 15%"}, {"frequency_cm-1": 143, "symmetry": "B1 (∥ a)", "relative_intensity": 0, "raman_active": true, "kinetic_energy": "O 63%, Si 17%, V 16%"}, {"frequency_cm-1": 145, "symmetry": "A2", "relative_intensity": null, "raman_active": true, "kinetic_energy": "O 63%, V 23%"}, {"frequency_cm-1": 149, "symmetry": "B2 (∥ b)", "relative_intensity": 0, "raman_active": true, "kinetic_energy": "O 49%, Ca 22%"}, {"frequency_cm-1": 150, "symmetry": "B1 (∥ a)", "relative_intensity": 0, "raman_active": true, "kinetic_energy": "O 70%"}, {"frequency_cm-1": 156, "symmetry": "B2 (∥ b)", "relative_intensity": 2, "raman_active": true, "kinetic_energy": "O 61%, Ca 24%"}, {"frequency_cm-1": 157, "symmetry": "A2", "relative_intensity": null, "raman_active": true, "kinetic_energy": "O 64%, Ca 22%"}, {"frequency_cm-1": 157, "symmetry": "A1 (∥ c)", "relative_intensity": 1, "raman_active": true, "kinetic_energy": "O 46%, Ca 36%, Si 15%"}, {"frequency_cm-1": 166, "symmetry": "B1 (∥ a)", "relative_intensity": 0, "raman_active": true, "kinetic_energy": "Ca 44%, O 41%"}, {"frequency_cm-1": 168, "symmetry": "A2", "relative_intensity": null, "raman_active": true, "kinetic_energy": "O 63%, Si 34%"}, {"frequency_cm-1": 168, "symmetry": "A1 (∥ c)", "relative_intensity": 1, "raman_active": true, "kinetic_energy": "O 49%, Ca 29%, Si 20%"}, {"frequency_cm-1": 170, "symmetry": "B2 (∥ b)", "relative_intensity": 0, "raman_active": true, "kinetic_energy": "O 75%"}, {"frequency_cm-1": 176, "symmetry": "B1 (∥ a)", "relative_intensity": 0, "raman_active": true, "kinetic_energy": "O 64%, Ca 21%"}, {"frequency_cm-1": 179, "symmetry": "A1 (∥ c)", "relative_intensity": 0, "raman_active": true, "kinetic_energy": "O 49%, Ca 33%"}, {"frequency_cm-1": 181, "symmetry": "A2", "relative_intensity": null, "raman_active": true, "kinetic_energy": "O 68%, Ca 22%"}, {"frequency_cm-1": 183, "symmetry": "B2 (∥ b)", "relative_intensity": 0, "raman_active": true, "kinetic_energy": "O 60%, Ca 19%, Si 19%"}, {"frequency_cm-1": 185, "symmetry": "A1 (∥ c)", "relative_intensity": 0, "raman_active": true, "kinetic_energy": "O 38%, Ca 34%, Si 20%"}, {"frequency_cm-1": 192, "symmetry": "B1 (∥ a)", "relative_intensity": 1, "raman_active": true, "kinetic_energy": "O 40%, Ca 40%, Si 16%"}, {"frequency_cm-1": 193, "symmetry": "B2 (∥ b)", "relative_intensity": 0, "raman_active": true, "kinetic_energy": "O 56%, Ca 30%"}, {"frequency_cm-1": 195, "symmetry": "A2", "relative_intensity": null, "raman_active": true, "kinetic_energy": "Ca 42%, O 41%, Si 16%"}, {"frequency_cm-1": 199, "symmetry": "B2 (∥ b)", "relative_intensity": 0, "raman_active": true, "kinetic_energy": "O 75%"}, {"frequency_cm-1": 201, "symmetry": "B1 (∥ a)", "relative_intensity": 2, "raman_active": true, "kinetic_energy": "Ca 48%, O 37%"}, {"frequency_cm-1": 205, "symmetry": "A2", "relative_intensity": null, "raman_active": true, "kinetic_energy": "O 84%"}, {"frequency_cm-1": 205, "symmetry": "B2 (∥ b)", "relative_intensity": 0, "raman_active": true, "kinetic_energy": "O 62%, Si 22%, Ca 16%"}, {"frequency_cm-1": 211, "symmetry": "B2 (∥ b)", "relative_intensity": 0, "raman_active": true, "kinetic_energy": "O 64%, Ca 17%, Si 16%"}, {"frequency_cm-1": 213, "symmetry": "A1 (∥ c)", "relative_intensity": 1, "raman_active": true, "kinetic_energy": "O 50%, Si 19%, Ca 16%"}, {"frequency_cm-1": 216, "symmetry": "A2", "relative_intensity": null, "raman_active": true, "kinetic_energy": "O 51%, Ca 32%, Si 16%"}, {"frequency_cm-1": 217, "symmetry": "A2", "relative_intensity": null, "raman_active": true, "kinetic_energy": "O 53%, Si 26%, Ca 17%"}, {"frequency_cm-1": 223, "symmetry": "A1 (∥ c)", "relative_intensity": 0, "raman_active": true, "kinetic_energy": "O 72%"}, {"frequency_cm-1": 230, "symmetry": "A2", "relative_intensity": null, "raman_active": true, "kinetic_energy": "O 57%, Ca 30%"}, {"frequency_cm-1": 230, "symmetry": "B2 (∥ b)", "relative_intensity": 0, "raman_active": true, "kinetic_energy": "O 59%, Si 22%, Ca 17%"}, {"frequency_cm-1": 238, "symmetry": "A2", "relative_intensity": null, "raman_active": true, "kinetic_energy": "O 79%, Si 18%"}, {"frequency_cm-1": 239, "symmetry": "B1 (∥ a)", "relative_intensity": 0, "raman_active": true, "kinetic_energy": "O 77%, Si 17%"}, {"frequency_cm-1": 244, "symmetry": "B2 (∥ b)", "relative_intensity": 2, "raman_active": true, "kinetic_energy": "O 73%"}, {"frequency_cm-1": 251, "symmetry": "A1 (∥ c)", "relative_intensity": 1, "raman_active": true, "kinetic_energy": "O 54%, Ca 23%"}, {"frequency_cm-1": 252, "symmetry": "B2 (∥ b)", "relative_intensity": 1, "raman_active": true, "kinetic_energy": "O 54%, Si 22%, Ca 19%"}, {"frequency_cm-1": 253, "symmetry": "B1 (∥ a)", "relative_intensity": 0, "raman_active": true, "kinetic_energy": "O 69%, Si 18%"}, {"frequency_cm-1": 253, "symmetry": "A2", "relative_intensity": null, "raman_active": true, "kinetic_energy": "O 71%"}, {"frequency_cm-1": 262, "symmetry": "A1 (∥ c)", "relative_intensity": 0, "raman_active": true, "kinetic_energy": "O 75%"}, {"frequency_cm-1": 265, "symmetry": "A2", "relative_intensity": null, "raman_active": true, "kinetic_energy": "O 64%, Si 18%"}, {"frequency_cm-1": 269, "symmetry": "A1 (∥ c)", "relative_intensity": 0, "raman_active": true, "kinetic_energy": "O 71%"}, {"frequency_cm-1": 273, "symmetry": "B1 (∥ a)", "relative_intensity": 0, "raman_active": true, "kinetic_energy": "O 72%"}, {"frequency_cm-1": 280, "symmetry": "B2 (∥ b)", "relative_intensity": 3, "raman_active": true, "kinetic_energy": "O 73%"}, {"frequency_cm-1": 281, "symmetry": "B1 (∥ a)", "relative_intensity": 0, "raman_active": true, "kinetic_energy": "O 67%, Si 21%"}, {"frequency_cm-1": 291, "symmetry": "B2 (∥ b)", "relative_intensity": 1, "raman_active": true, "kinetic_energy": "O 76%"}, {"frequency_cm-1": 291, "symmetry": "B1 (∥ a)", "relative_intensity": 0, "raman_active": true, "kinetic_energy": "O 75%"}, {"frequency_cm-1": 294, "symmetry": "A2", "relative_intensity": null, "raman_active": true, "kinetic_energy": "O 74%, Si 16%"}, {"frequency_cm-1": 300, "symmetry": "A1 (∥ c)", "relative_intensity": 0, "raman_active": true, "kinetic_energy": "O 67%"}, {"frequency_cm-1": 303, "symmetry": "B2 (∥ b)", "relative_intensity": 0, "raman_active": true, "kinetic_energy": "O 76%"}, {"frequency_cm-1": 306, "symmetry": "A1 (∥ c)", "relative_intensity": 0, "raman_active": true, "kinetic_energy": "O 64%, V 19%, Si 16%"}, {"frequency_cm-1": 310, "symmetry": "A2", "relative_intensity": null, "raman_active": true, "kinetic_energy": "O 56%, Si 25%, V 17%"}, {"frequency_cm-1": 313, "symmetry": "B2 (∥ b)", "relative_intensity": 0, "raman_active": true, "kinetic_energy": "O 72%, Si 18%"}, {"frequency_cm-1": 314, "symmetry": "A1 (∥ c)", "relative_intensity": 1, "raman_active": true, "kinetic_energy": "O 75%"}, {"frequency_cm-1": 315, "symmetry": "B1 (∥ a)", "relative_intensity": 0, "raman_active": true, "kinetic_energy": "O 72%"}, {"frequency_cm-1": 315, "symmetry": "A2", "relative_intensity": null, "raman_active": true, "kinetic_energy": "O 70%, Si 15%"}, {"frequency_cm-1": 322, "symmetry": "B1 (∥ a)", "relative_intensity": 0, "raman_active": true, "kinetic_energy": "O 74%"}, {"frequency_cm-1": 324, "symmetry": "A1 (∥ c)", "relative_intensity": 0, "raman_active": true, "kinetic_energy": "O 73%, Si 22%"}, {"frequency_cm-1": 324, "symmetry": "B2 (∥ b)", "relative_intensity": 0, "raman_active": true, "kinetic_energy": "O 61%, Si 18%"}, {"frequency_cm-1": 327, "symmetry": "B1 (∥ a)", "relative_intensity": 0, "raman_active": true, "kinetic_energy": "O 77%"}, {"frequency_cm-1": 328, "symmetry": "A2", "relative_intensity": null, "raman_active": true, "kinetic_energy": "O 58%, V 20%, Si 20%"}, {"frequency_cm-1": 329, "symmetry": "A2", "relative_intensity": null, "raman_active": true, "kinetic_energy": "O 68%"}, {"frequency_cm-1": 330, "symmetry": "A1 (∥ c)", "relative_intensity": 0, "raman_active": true, "kinetic_energy": "O 83%"}, {"frequency_cm-1": 334, "symmetry": "B1 (∥ a)", "relative_intensity": 0, "raman_active": true, "kinetic_energy": "O 77%"}, {"frequency_cm-1": 338, "symmetry": "A1 (∥ c)", "relative_intensity": 0, "raman_active": true, "kinetic_energy": "O 72%"}, {"frequency_cm-1": 339, "symmetry": "A2", "relative_intensity": null, "raman_active": true, "kinetic_energy": "O 81%, Si 17%"}, {"frequency_cm-1": 341, "symmetry": "B2 (∥ b)", "relative_intensity": 0, "raman_active": true, "kinetic_energy": "O 67%, Si 21%"}, {"frequency_cm-1": 344, "symmetry": "B2 (∥ b)", "relative_intensity": 0, "raman_active": true, "kinetic_energy": "O 69%, Si 25%"}, {"frequency_cm-1": 348, "symmetry": "B1 (∥ a)", "relative_intensity": 0, "raman_active": true, "kinetic_energy": "O 66%, Si 29%"}, {"frequency_cm-1": 356, "symmetry": "A2", "relative_intensity": null, "raman_active": true, "kinetic_energy": "O 69%, Si 22%"}, {"frequency_cm-1": 358, "symmetry": "B1 (∥ a)", "relative_intensity": 4, "raman_active": true, "kinetic_energy": "O 53%, Si 17%, V 17%"}, {"frequency_cm-1": 363, "symmetry": "B2 (∥ b)", "relative_intensity": 4, "raman_active": true, "kinetic_energy": "O 62%, V 22%"}, {"frequency_cm-1": 365, "symmetry": "A2", "relative_intensity": null, "raman_active": true, "kinetic_energy": "O 64%, Si 23%"}, {"frequency_cm-1": 371, "symmetry": "A1 (∥ c)", "relative_intensity": 0, "raman_active": true, "kinetic_energy": "O 52%, Si 32%"}, {"frequency_cm-1": 375, "symmetry": "A1 (∥ c)", "relative_intensity": 0, "raman_active": true, "kinetic_energy": "O 87%"}, {"frequency_cm-1": 380, "symmetry": "B2 (∥ b)", "relative_intensity": 11, "raman_active": true, "kinetic_energy": "O 60%, V 20%, Si 18%"}, {"frequency_cm-1": 387, "symmetry": "B2 (∥ b)", "relative_intensity": 2, "raman_active": true, "kinetic_energy": "O 60%, V 22%, Si 17%"}, {"frequency_cm-1": 388, "symmetry": "B1 (∥ a)", "relative_intensity": 0, "raman_active": true, "kinetic_energy": "O 73%, Si 24%"}, {"frequency_cm-1": 390, "symmetry": "A1 (∥ c)", "relative_intensity": 0, "raman_active": true, "kinetic_energy": "O 74%, Si 16%"}, {"frequency_cm-1": 392, "symmetry": "A2", "relative_intensity": null, "raman_active": true, "kinetic_energy": "O 65%, V 19%"}, {"frequency_cm-1": 396, "symmetry": "B1 (∥ a)", "relative_intensity": 3, "raman_active": true, "kinetic_energy": "O 51%, V 32%"}, {"frequency_cm-1": 405, "symmetry": "B2 (∥ b)", "relative_intensity": 2, "raman_active": true, "kinetic_energy": "O 72%, Si 21%"}, {"frequency_cm-1": 407, "symmetry": "A2", "relative_intensity": null, "raman_active": true, "kinetic_energy": "O 77%, Si 16%"}, {"frequency_cm-1": 414, "symmetry": "A1 (∥ c)", "relative_intensity": 1, "raman_active": true, "kinetic_energy": "O 66%, Si 18%, V 15%"}, {"frequency_cm-1": 415, "symmetry": "B1 (∥ a)", "relative_intensity": 0, "raman_active": true, "kinetic_energy": "O 62%, Si 29%"}, {"frequency_cm-1": 422, "symmetry": "B2 (∥ b)", "relative_intensity": 2, "raman_active": true, "kinetic_energy": "O 71%, Si 24%"}, {"frequency_cm-1": 431, "symmetry": "B1 (∥ a)", "relative_intensity": 2, "raman_active": true, "kinetic_energy": "O 58%, V 26%, Si 16%"}, {"frequency_cm-1": 433, "symmetry": "A2", "relative_intensity": null, "raman_active": true, "kinetic_energy": "O 68%, Si 18%"}, {"frequency_cm-1": 439, "symmetry": "A1 (∥ c)", "relative_intensity": 16, "raman_active": true, "kinetic_energy": "O 46%, Si 31%, V 22%"}, {"frequency_cm-1": 445, "symmetry": "B1 (∥ a)", "relative_intensity": 0, "raman_active": true, "kinetic_energy": "O 74%, Si 24%"}, {"frequency_cm-1": 446, "symmetry": "B2 (∥ b)", "relative_intensity": 0, "raman_active": true, "kinetic_energy": "O 67%, Si 29%"}, {"frequency_cm-1": 448, "symmetry": "A1 (∥ c)", "relative_intensity": 7, "raman_active": true, "kinetic_energy": "O 84%"}, {"frequency_cm-1": 454, "symmetry": "A2", "relative_intensity": null, "raman_active": true, "kinetic_energy": "O 92%"}, {"frequency_cm-1": 455, "symmetry": "A1 (∥ c)", "relative_intensity": 17, "raman_active": true, "kinetic_energy": "O 72%, Si 25%"}, {"frequency_cm-1": 457, "symmetry": "B1 (∥ a)", "relative_intensity": 25, "raman_active": true, "kinetic_energy": "O 74%, Si 22%"}, {"frequency_cm-1": 464, "symmetry": "B2 (∥ b)", "relative_intensity": 1, "raman_active": true, "kinetic_energy": "O 85%"}, {"frequency_cm-1": 466, "symmetry": "B1 (∥ a)", "relative_intensity": 18, "raman_active": true, "kinetic_energy": "O 75%, Si 23%"}, {"frequency_cm-1": 468, "symmetry": "A1 (∥ c)", "relative_intensity": 27, "raman_active": true, "kinetic_energy": "O 66%, Si 25%"}, {"frequency_cm-1": 471, "symmetry": "A2", "relative_intensity": null, "raman_active": true, "kinetic_energy": "O 60%, Si 30%"}, {"frequency_cm-1": 483, "symmetry": "A2", "relative_intensity": null, "raman_active": true, "kinetic_energy": "O 71%, Si 22%"}, {"frequency_cm-1": 485, "symmetry": "B2 (∥ b)", "relative_intensity": 0, "raman_active": true, "kinetic_energy": "O 57%, Si 37%"}, {"frequency_cm-1": 491, "symmetry": "B2 (∥ b)", "relative_intensity": 0, "raman_active": true, "kinetic_energy": "O 63%, Si 31%"}, {"frequency_cm-1": 496, "symmetry": "A1 (∥ c)", "relative_intensity": 0, "raman_active": true, "kinetic_energy": "O 76%, Si 21%"}, {"frequency_cm-1": 502, "symmetry": "B1 (∥ a)", "relative_intensity": 1, "raman_active": true, "kinetic_energy": "O 59%, Si 40%"}, {"frequency_cm-1": 517, "symmetry": "A2", "relative_intensity": null, "raman_active": true, "kinetic_energy": "O 60%, V 22%, Si 17%"}, {"frequency_cm-1": 523, "symmetry": "B1 (∥ a)", "relative_intensity": 0, "raman_active": true, "kinetic_energy": "O 95%"}, {"frequency_cm-1": 525, "symmetry": "B2 (∥ b)", "relative_intensity": 0, "raman_active": true, "kinetic_energy": "O 96%"}, {"frequency_cm-1": 530, "symmetry": "A2", "relative_intensity": null, "raman_active": true, "kinetic_energy": "O 69%, Si 27%"}, {"frequency_cm-1": 537, "symmetry": "A2", "relative_intensity": null, "raman_active": true, "kinetic_energy": "O 60%, Si 34%"}, {"frequency_cm-1": 538, "symmetry": "A1 (∥ c)", "relative_intensity": 1, "raman_active": true, "kinetic_energy": "O 65%, Si 25%"}, {"frequency_cm-1": 543, "symmetry": "B1 (∥ a)", "relative_intensity": 3, "raman_active": true, "kinetic_energy": "O 86%"}, {"frequency_cm-1": 545, "symmetry": "A1 (∥ c)", "relative_intensity": 7, "raman_active": true, "kinetic_energy": "O 66%, Si 25%"}, {"frequency_cm-1": 553, "symmetry": "B2 (∥ b)", "relative_intensity": 2, "raman_active": true, "kinetic_energy": "O 80%, Si 15%"}, {"frequency_cm-1": 566, "symmetry": "A2", "relative_intensity": null, "raman_active": true, "kinetic_energy": "O 93%"}, {"frequency_cm-1": 569, "symmetry": "A1 (∥ c)", "relative_intensity": 1, "raman_active": true, "kinetic_energy": "O 89%"}, {"frequency_cm-1": 577, "symmetry": "B2 (∥ b)", "relative_intensity": 11, "raman_active": true, "kinetic_energy": "O 67%, Si 23%"}, {"frequency_cm-1": 603, "symmetry": "B1 (∥ a)", "relative_intensity": 14, "raman_active": true, "kinetic_energy": "O 70%, Si 16%"}, {"frequency_cm-1": 636, "symmetry": "A2", "relative_intensity": null, "raman_active": true, "kinetic_energy": "O 66%, Si 34%"}, {"frequency_cm-1": 648, "symmetry": "B2 (∥ b)", "relative_intensity": 0, "raman_active": true, "kinetic_energy": "O 63%, Si 32%"}, {"frequency_cm-1": 654, "symmetry": "A1 (∥ c)", "relative_intensity": 0, "raman_active": true, "kinetic_energy": "O 65%, Si 31%"}, {"frequency_cm-1": 654, "symmetry": "B1 (∥ a)", "relative_intensity": 0, "raman_active": true, "kinetic_energy": "O 65%, Si 35%"}, {"frequency_cm-1": 662, "symmetry": "A1 (∥ c)", "relative_intensity": 0, "raman_active": true, "kinetic_energy": "O 70%, Si 29%"}, {"frequency_cm-1": 675, "symmetry": "B1 (∥ a)", "relative_intensity": 4, "raman_active": true, "kinetic_energy": "O 62%, Si 31%"}, {"frequency_cm-1": 695, "symmetry": "A1 (∥ c)", "relative_intensity": 0, "raman_active": true, "kinetic_energy": "O 50%, Si 49%"}, {"frequency_cm-1": 702, "symmetry": "B1 (∥ a)", "relative_intensity": 5, "raman_active": true, "kinetic_energy": "Si 51%, O 47%"}, {"frequency_cm-1": 703, "symmetry": "A2", "relative_intensity": null, "raman_active": true, "kinetic_energy": "Si 54%, O 46%"}, {"frequency_cm-1": 706, "symmetry": "B2 (∥ b)", "relative_intensity": 0, "raman_active": true, "kinetic_energy": "Si 52%, O 48%"}, {"frequency_cm-1": 710, "symmetry": "A2", "relative_intensity": null, "raman_active": true, "kinetic_energy": "O 63%, Si 37%"}, {"frequency_cm-1": 712, "symmetry": "B2 (∥ b)", "relative_intensity": 2, "raman_active": true, "kinetic_energy": "O 64%, Si 32%"}, {"frequency_cm-1": 732, "symmetry": "A2", "relative_intensity": null, "raman_active": true, "kinetic_energy": "O 55%, Si 44%"}, {"frequency_cm-1": 739, "symmetry": "B2 (∥ b)", "relative_intensity": 0, "raman_active": true, "kinetic_energy": "O 54%, Si 45%"}, {"frequency_cm-1": 773, "symmetry": "B1 (∥ a)", "relative_intensity": 0, "raman_active": true, "kinetic_energy": "Si 81%, O 19%", "motion": "stretches Si–O"}, {"frequency_cm-1": 775, "symmetry": "A1 (∥ c)", "relative_intensity": 0, "raman_active": true, "kinetic_energy": "Si 81%, O 19%", "motion": "stretches Si–O"}, {"frequency_cm-1": 778, "symmetry": "B2 (∥ b)", "relative_intensity": 5, "raman_active": true, "kinetic_energy": "Si 73%, O 27%", "motion": "stretches Si–O"}, {"frequency_cm-1": 784, "symmetry": "A2", "relative_intensity": null, "raman_active": true, "kinetic_energy": "Si 66%, O 34%", "motion": "stretches Si–O"}, {"frequency_cm-1": 804, "symmetry": "A1 (∥ c)", "relative_intensity": 0, "raman_active": true, "kinetic_energy": "Si 77%, O 22%", "motion": "stretches Si–O"}, {"frequency_cm-1": 805, "symmetry": "B1 (∥ a)", "relative_intensity": 0, "raman_active": true, "kinetic_energy": "Si 78%, O 22%", "motion": "stretches Si–O"}, {"frequency_cm-1": 815, "symmetry": "B1 (∥ a)", "relative_intensity": 1, "raman_active": true, "kinetic_energy": "Si 76%, O 24%", "motion": "stretches Si–O"}, {"frequency_cm-1": 815, "symmetry": "A1 (∥ c)", "relative_intensity": 0, "raman_active": true, "kinetic_energy": "Si 76%, O 24%", "motion": "stretches Si–O"}, {"frequency_cm-1": 820, "symmetry": "B2 (∥ b)", "relative_intensity": 0, "raman_active": true, "kinetic_energy": "Si 81%, O 19%", "motion": "stretches Si–O"}, {"frequency_cm-1": 820, "symmetry": "A2", "relative_intensity": null, "raman_active": true, "kinetic_energy": "Si 81%, O 19%", "motion": "stretches Si–O"}, {"frequency_cm-1": 934, "symmetry": "A2", "relative_intensity": null, "raman_active": true, "kinetic_energy": "O 76%, Si 24%", "motion": "stretches Si–O"}, {"frequency_cm-1": 935, "symmetry": "B2 (∥ b)", "relative_intensity": 0, "raman_active": true, "kinetic_energy": "O 76%, Si 24%", "motion": "stretches Si–O"}, {"frequency_cm-1": 936, "symmetry": "A1 (∥ c)", "relative_intensity": 60, "raman_active": true, "kinetic_energy": "O 73%, Si 27%", "motion": "stretches Si–O"}, {"frequency_cm-1": 940, "symmetry": "B1 (∥ a)", "relative_intensity": 0, "raman_active": true, "kinetic_energy": "O 75%, Si 25%", "motion": "stretches Si–O"}, {"frequency_cm-1": 951, "symmetry": "B1 (∥ a)", "relative_intensity": 0, "raman_active": true, "kinetic_energy": "O 75%, Si 25%", "motion": "stretches Si–O"}, {"frequency_cm-1": 955, "symmetry": "A2", "relative_intensity": null, "raman_active": true, "kinetic_energy": "O 62%, Si 38%", "motion": "stretches Si–O"}, {"frequency_cm-1": 958, "symmetry": "A1 (∥ c)", "relative_intensity": 35, "raman_active": true, "kinetic_energy": "O 76%, Si 24%", "motion": "stretches Si–O"}, {"frequency_cm-1": 964, "symmetry": "B2 (∥ b)", "relative_intensity": 66, "raman_active": true, "kinetic_energy": "O 62%, Si 38%", "motion": "stretches Si–O"}, {"frequency_cm-1": 968, "symmetry": "A1 (∥ c)", "relative_intensity": 6, "raman_active": true, "kinetic_energy": "O 62%, Si 38%", "motion": "stretches Si–O"}, {"frequency_cm-1": 973, "symmetry": "B2 (∥ b)", "relative_intensity": 71, "raman_active": true, "kinetic_energy": "O 61%, Si 39%", "motion": "stretches Si–O"}, {"frequency_cm-1": 981, "symmetry": "A2", "relative_intensity": null, "raman_active": true, "kinetic_energy": "O 62%, Si 38%", "motion": "stretches Si–O"}, {"frequency_cm-1": 994, "symmetry": "A1 (∥ c)", "relative_intensity": 20, "raman_active": true, "kinetic_energy": "O 66%, Si 34%", "motion": "stretches Si–O"}, {"frequency_cm-1": 994, "symmetry": "B1 (∥ a)", "relative_intensity": 13, "raman_active": true, "kinetic_energy": "O 65%, Si 35%", "motion": "stretches Si–O"}, {"frequency_cm-1": 999, "symmetry": "A2", "relative_intensity": null, "raman_active": true, "kinetic_energy": "O 64%, Si 36%", "motion": "stretches Si–O"}, {"frequency_cm-1": 1011, "symmetry": "B2 (∥ b)", "relative_intensity": 17, "raman_active": true, "kinetic_energy": "O 64%, Si 30%", "motion": "stretches Si–O"}, {"frequency_cm-1": 1015, "symmetry": "B1 (∥ a)", "relative_intensity": 17, "raman_active": true, "kinetic_energy": "O 67%, Si 25%", "motion": "stretches Si–O"}, {"frequency_cm-1": 1024, "symmetry": "A1 (∥ c)", "relative_intensity": 1, "raman_active": true, "kinetic_energy": "O 74%, Si 25%", "motion": "stretches Si–O"}, {"frequency_cm-1": 1025, "symmetry": "B1 (∥ a)", "relative_intensity": 100, "raman_active": true, "kinetic_energy": "O 73%, Si 27%", "motion": "stretches Si–O"}, {"frequency_cm-1": 1026, "symmetry": "A1 (∥ c)", "relative_intensity": 0, "raman_active": true, "kinetic_energy": "O 74%, Si 26%", "motion": "stretches Si–O"}, {"frequency_cm-1": 1026, "symmetry": "B1 (∥ a)", "relative_intensity": 0, "raman_active": true, "kinetic_energy": "O 74%, Si 25%", "motion": "stretches Si–O"}, {"frequency_cm-1": 1027, "symmetry": "A1 (∥ c)", "relative_intensity": 21, "raman_active": true, "kinetic_energy": "O 73%, V 20%", "motion": "stretches V–O"}, {"frequency_cm-1": 1028, "symmetry": "B2 (∥ b)", "relative_intensity": 25, "raman_active": true, "kinetic_energy": "O 64%, Si 31%", "motion": "stretches Si–O"}, {"frequency_cm-1": 1032, "symmetry": "A2", "relative_intensity": null, "raman_active": true, "kinetic_energy": "O 75%, V 24%", "motion": "stretches V–O"}, {"frequency_cm-1": 1035, "symmetry": "A2", "relative_intensity": null, "raman_active": true, "kinetic_energy": "O 74%, Si 26%", "motion": "stretches Si–O"}, {"frequency_cm-1": 1036, "symmetry": "B2 (∥ b)", "relative_intensity": 0, "raman_active": true, "kinetic_energy": "O 74%, Si 26%", "motion": "stretches Si–O"}, {"frequency_cm-1": 1047, "symmetry": "B1 (∥ a)", "relative_intensity": 38, "raman_active": true, "kinetic_energy": "O 63%, Si 35%", "motion": "stretches Si–O"}, {"frequency_cm-1": 1069, "symmetry": "B2 (∥ b)", "relative_intensity": 0, "raman_active": true, "kinetic_energy": "O 77%", "motion": "stretches Si–O and V–O"}, {"frequency_cm-1": 1071, "symmetry": "B1 (∥ a)", "relative_intensity": 0, "raman_active": true, "kinetic_energy": "O 77%", "motion": "stretches Si–O and V–O"}, {"frequency_cm-1": 1078, "symmetry": "A1 (∥ c)", "relative_intensity": 23, "raman_active": true, "kinetic_energy": "O 82%, Si 18%", "motion": "stretches Si–O"}, {"frequency_cm-1": 1079, "symmetry": "B1 (∥ a)", "relative_intensity": 0, "raman_active": true, "kinetic_energy": "O 79%", "motion": "stretches Si–O"}, {"frequency_cm-1": 1084, "symmetry": "A2", "relative_intensity": null, "raman_active": true, "kinetic_energy": "O 82%, Si 18%", "motion": "stretches Si–O"}, {"frequency_cm-1": 1085, "symmetry": "A1 (∥ c)", "relative_intensity": 0, "raman_active": true, "kinetic_energy": "O 68%, Si 30%", "motion": "stretches Si–O"}, {"frequency_cm-1": 1092, "symmetry": "B2 (∥ b)", "relative_intensity": 0, "raman_active": true, "kinetic_energy": "O 78%, Si 20%", "motion": "stretches Si–O"}, {"frequency_cm-1": 1093, "symmetry": "B2 (∥ b)", "relative_intensity": 6, "raman_active": true, "kinetic_energy": "O 77%, Si 22%", "motion": "stretches Si–O"}, {"frequency_cm-1": 1104, "symmetry": "A2", "relative_intensity": null, "raman_active": true, "kinetic_energy": "O 71%, Si 28%", "motion": "stretches Si–O"}, {"frequency_cm-1": 1111, "symmetry": "A1 (∥ c)", "relative_intensity": 0, "raman_active": true, "kinetic_energy": "O 80%, Si 20%", "motion": "stretches Si–O"}, {"frequency_cm-1": 1112, "symmetry": "A2", "relative_intensity": null, "raman_active": true, "kinetic_energy": "O 70%, Si 30%", "motion": "stretches Si–O"}, {"frequency_cm-1": 1122, "symmetry": "B1 (∥ a)", "relative_intensity": 13, "raman_active": true, "kinetic_energy": "O 78%, Si 21%", "motion": "stretches Si–O"}, {"frequency_cm-1": 1130, "symmetry": "A1 (∥ c)", "relative_intensity": 18, "raman_active": true, "kinetic_energy": "O 81%, Si 19%", "motion": "stretches Si–O"}, {"frequency_cm-1": 1134, "symmetry": "B2 (∥ b)", "relative_intensity": 4, "raman_active": true, "kinetic_energy": "O 74%, Si 26%", "motion": "stretches Si–O"}, {"frequency_cm-1": 1138, "symmetry": "A2", "relative_intensity": null, "raman_active": true, "kinetic_energy": "O 69%, Si 31%", "motion": "stretches Si–O"}, {"frequency_cm-1": 1139, "symmetry": "B1 (∥ a)", "relative_intensity": 0, "raman_active": true, "kinetic_energy": "O 79%, Si 20%", "motion": "stretches Si–O"}, {"frequency_cm-1": 1147, "symmetry": "A2", "relative_intensity": null, "raman_active": true, "kinetic_energy": "O 79%, Si 21%", "motion": "stretches Si–O"}, {"frequency_cm-1": 1149, "symmetry": "B2 (∥ b)", "relative_intensity": 0, "raman_active": true, "kinetic_energy": "O 78%, Si 21%", "motion": "stretches Si–O"}]}, "structure": {"cell": {"a": 9.527, "b": 12.162, "c": 8.983}, "sites": [["Ca", "4a", 0.2186, 0.0866, 0.0008], ["V", "4a", 0.0284, 0.0131, 0.302], ["Si", "4a", 0.0173, 0.7392, 0.6729], ["Si", "4a", 0.0247, 0.7417, 0.336], ["Si", "4a", 0.2322, 0.3366, 0.6748], ["Si", "4a", 0.2413, 0.3353, 0.3348], ["O", "4a", 0.041, 0.1381, 0.8423], ["O", "4a", 0.0583, 0.6924, 0.5049], ["O", "4a", 0.048, 0.1401, 0.1641], ["O", "4a", 0.0811, 0.3445, 0.7587], ["O", "4a", 0.093, 0.0492, 0.4567], ["O", "4a", 0.094, 0.3461, 0.2437], ["O", "4a", 0.1665, 0.736, 0.7597], ["O", "4a", 0.1757, 0.9499, 0.8307], ["O", "4a", 0.1783, 0.7392, 0.2581], ["O", "4a", 0.1876, 0.9527, 0.1805], ["O", "4a", 0.2025, 0.3019, 0.5042]], "relaxed_in": "r²SCAN+U (U = 1 eV on V)", "starting_structure": "a calculated one from the Materials Project"}, "ground_state": {"method": "r²SCAN+U", "program": "dft", "energy_above_hull_meV_per_atom": 59, "magnetic_order": "antiferromagnetic", "kind_of_order_is_decided_in_this_method": false}, "notes_on_the_results": {"notes": ["The Born charges, as means over directions and each element's atoms, are 2.30 for Ca, 2.85 for V, 3.20 for Si and −1.63 for O. A line's dipole needn't follow from the mean Born charges, since their principal values run from 2.23 to 3.19 for V, from 2.37 to 3.92 for Si and from −3.07 to −0.57 for O.", "The remaining notes are on the crystal's structure and ground state.", "The magnetic order is undecided, since the lowest states are too close to rank with confidence.", "The gap depends on the order: in r²SCAN+U and on the same k-points, another state, with a net moment of 1.0 μB per formula unit, has a gap that is 0.07 eV narrower."]}, "run_times": {"this_property": ["r²SCAN+U finite-difference Γ-point phonons with their ground state (68 atoms, 12 k-points, spin-polarised): 2.5 h on 16 vCPUs (Intel Xeon).", "r²SCAN+U single point with Berry-phase polarisation, 103 runs (68 atoms, 18 k-points, spin-polarised): 32 s to 2.0 min each on 16 vCPUs, summing to 2.1 h.", "HSE06 single point (68 atoms, 4 k-points, spin-polarised): 32 min on 16 vCPUs (Intel Xeon).", "HSE06 DFPT permittivity and Born charges with their ground state (68 atoms, 4 k-points, further k-points of its own for the field's response, spin-polarised): 29 min on 32 vCPUs (Intel Xeon).", "Together these used 97 vCPU-hours."]}}